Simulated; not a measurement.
{"formula": "CuScHfSe4", "space_group": "Imma", "property": "point defect", "of": {"defect": "N on Se's site", "site": ["Se", "8h", 0, 0.0066, 0.2494]}, "method": {"name": "r²SCAN supercell at one k-point, searched from several starting structures in PBEsol, corrected for its size, and set against HSE06's band edges", "program": "VASP 6.6.1, with our DFT code for the band edges and the permittivity, and pydefect 0.10.1 for the correction", "known_error": "Twenty-four acceptors' levels were 0.26 eV from measured ones on average, and mostly too deep; formation energies were 0.5 eV off for Schottky and Frenkel pairs, nearly all in halides, and a like calculation of neutral oxygen vacancies was 0.8 eV off; those tests had no host whose gap r²SCAN closes."}, "notes": ["N₂ is taken as no richer than at 1000 K and 1 bar, and all else is at 0 K.", "The values leave out spin–orbit coupling.", "The remaining notes are on the crystal's structure and ground state.", "r²SCAN puts Cu's and Ag's filled d levels too high, so such a compound's gap is typically 0.6 to 1.1 eV too narrow, and can close."], "caution": "Some of these results are doubtful; see the notes after them.", "structure": {"cell": {"a": 7.692, "b": 7.707, "c": 10.906}, "sites": [["Cu", "4e", 0, 0.25, 0.6198], ["Sc", "4a", 0, 0, 0], ["Hf", "4c", 0.25, 0.25, 0.25], ["Se", "8h", 0, 0.0066, 0.2494], ["Se", "8i", 0.2443, 0.25, 0.0062]], "relaxed_in": "r²SCAN", "starting_structure": "a calculated one from the Alexandria database"}, "values": {"host_band_gap_eV": 0.59, "stable_charges": [0, -1], "transition_levels": [{"charges": "0/-1", "above_valence_band_eV": 0.01, "below_conduction_band_eV": 0.58, "kind": "shallow acceptor"}], "formation_energy_with_fermi_level_at_valence_band_top_eV": {"0": 1.46, "-1": 1.47}, "formation_energy_with_fermi_level_in_mid_gap_eV": 1.18, "growth_for_these_energies": {"favours_the_defect": "most", "chemical_potentials_from_elements_at_0_K_eV": {"N": -1.03, "Se": -0.62}, "in_equilibrium_with": ["elemental Cu", "N₂ gas at 1000 K and 1 bar", "solid HfSe₂ from the Materials Project", "solid Sc₂Se₃ from the Materials Project"]}}, "ground_state": {"method": "r²SCAN", "program": "our DFT code", "energy_above_hull_meV_per_atom": 0, "magnetic_order": "none"}, "notes_on_the_results": {"notes": ["Charges from +1 to −1 were calculated, in a supercell of 56 atoms whose images lie 10.9 Å apart. There, at one mean-value k-point, away from Γ, VASP relaxed twelve defect structures with PBEsol, and then, with r²SCAN, the best at each charge that the defect held. A relaxation stops, often at its first step in the second functional, once it is predicted to gain under 4 meV more in the first or 8 meV in the second, and that gain is counted. One that runs out of steps may have up to 50 meV left. The size correction (after Kumagai and Oba) uses a static permittivity of 19 to 32 by axis, from our DFT code's perturbation theory with r²SCAN. That functional gives this crystal next to no gap, so the permittivity is a rough one, from a coarse k-mesh that avoids the points of high symmetry. Of two sites it is on the one that is lowest at a charge of −1, by 0.21 eV in PBEsol. Its other charges were started only there, and on another site its levels may differ.", "Aligned by the mean electrostatic potential, HSE06's valence-band top lies 0.38 eV below r²SCAN's, and its conduction-band bottom 0.18 eV above r²SCAN's, whose gap is 0.02 eV with the supercell's settings. Since its bands meet or nearly do, r²SCAN's edges needn't be the same states as HSE06's, so whatever rests on them is rough. Unless it is said below, a deep level stays put while those edges move, so its depth changes by that edge's shift.", "The level (0/−1) is shallow: no deeper state of its hole was found by a search that began in PBEsol, and a hydrogen-like model with a calculated band mass of 0.36 free-electron masses binds it by under 0.01 eV.", "At a charge of −1, it has 2 Hf at 2.00 Å and 1 Sc at 2.11 Å, where Se had 1 Cu at 2.44 Å, 2 Hf at 2.69 Å and 1 Sc at 2.72 Å (of which 1 Cu is now 3.86 Å away), and lies 0.8 Å off the site.", "With the Fermi level at the valence-band top, the formation energy is 3.06 eV at a charge of +1. By these runs that charge is never stable, and in a larger cell the defect may not keep it.", "With so narrow a gap in r²SCAN the bands are far from parabolic, so the band mass is rough, and so is a shallow level's depth. Only the nearest neighbours are listed, so longer bonds may be left out."]}, "run_times": {"this_property": ["Our DFT code, r²SCAN single point (14 atoms, 3×3×3 k-mesh): 18 s on 4 vCPUs (Intel Xeon).", "Our DFT code, HSE06 single point, 2 runs (14 atoms, 48 k-points): 1.9 to 3.6 min each on 16 vCPUs (Intel Xeon).", "Our DFT code, HSE06 single point with band energies (14 atoms, 48 k-points, bands at 4 k-points): 4.6 min on 16 vCPUs (Intel Xeon).", "Our DFT code, r²SCAN single point with band energies (14 atoms, 4×4×4 k-mesh, bands at 4 k-points): 27 s on 4 vCPUs (Intel Xeon).", "Our DFT code, r²SCAN DFPT permittivity and Born charges with their ground state (14 atoms, 3×3×3 k-mesh): 7.3 min on 16 vCPUs (Intel Xeon).", "Our DFT code, r²SCAN DFPT Γ-point phonons with their ground state (14 atoms, 3×3×3 k-mesh): 34 min on 16 vCPUs (Intel Xeon).", "pydefect, finite-size charge corrections, 10 runs: 2 to 3 s each on 4 vCPUs (AMD EPYC), summing to 22 s.", "Its runs, timed or not, include those on the perfect crystal, and any on an element, but not those behind its hull of competing phases."]}}